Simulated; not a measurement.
{"formula": "Cs2Na2PuS4", "space_group": "C2/m", "property": "Bader charges", "method": {"name": "r²SCAN+rVV10, with Bader's analysis of the density", "program": "our DFT code", "known_error": "In our tests on over 100 crystals, our DFT code's and VASP's mean charges of an element differed by 0.01 e in the median, and by about 0.3 e at most, in perchlorates, where our DFT code's match a calculation with all the electrons."}, "notes": ["Sites are numbered by element in the order of the structure's list, and are given only where an element's atoms differ by 0.05 e or more.", "A Bader charge is not an oxidation state: in a salt it's usually smaller, and in an alloy it also counts how the atoms share the space.", "Our own script averages the atoms' charges, and gives any maximum of the density on a bond between two like atoms of a non-metal or metalloid to those atoms.", "The values leave out spin–orbit coupling.", "The remaining notes are on the crystal's structure and ground state.", "A partly filled 5f shell has several states in r²SCAN, and a calculation can end in one that is up to 0.1 eV per atom above the lowest, with another gap and another ranking of the magnetic orders.", "r²SCAN puts the filled 5f levels of plutonium too high and the empty ones too low, so the real gap may be much wider than r²SCAN's.", "With spin–orbit coupling a gap in r²SCAN+rVV10 is usually too narrow, so it needn't be nearer the real one than the gap without.", "r²SCAN+rVV10 can choose the wrong magnetic order, or give one to a crystal that really has none."], "caution": "The crystal's structure or ground state is in some doubt; see the notes after the results.", "values": {"mean_charges_e": {"Cs": 0.79, "Na": 0.81, "Pu": 1.98, "S": -1.3}, "charges_of_unlike_sites_e": {"S1": -1.34, "S2": -1.25}, "mean_basin_volumes_Å3": {"Cs": 38.3, "Na": 9.0, "Pu": 19.8, "S": 35.2}}, "structure": {"cell": {"a": 15.885, "b": 4.287, "c": 7.988, "beta": 110.06}, "sites": [["Cs", "4i", 0.1363, 0, 0.5582], ["Na", "4i", 0.321, 0, 0.0289], ["Pu", "2a", 0, 0, 0], ["S", "4i", 0.1809, 0, 0.1632], ["S", "4i", 0.4933, 0, 0.2184]], "relaxed_in": "r²SCAN+rVV10", "starting_structure": "a calculated one from the Alexandria database"}, "ground_state": {"method": "r²SCAN+rVV10", "program": "our DFT code", "energy_above_hull_meV_per_atom": 35, "magnetic_order": "antiferromagnetic"}, "notes_on_the_results": {"notes": ["The remaining notes are on the crystal's structure and ground state.", "The ground state's moments on plutonium are the spins alone, without the orbital moments that spin–orbit coupling brings. The real moments on plutonium, and their order, may be quite different, or they may vanish."]}, "run_times": {"this_property": ["Our DFT code, r²SCAN+rVV10 single point with Bader charges (18 atoms, 80 k-points, spin-polarised): 94 s on 16 vCPUs (Intel Xeon)."]}}